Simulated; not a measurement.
{"formula": "Ni2HfAl", "space_group": "P6_3/mmc", "property": "electric field gradients and quadrupole couplings", "method": {"name": "r²SCAN", "program": "our DFT code", "known_error": "In our tests on 74 crystals, 83 quadrupole couplings of various elements lay typically 10% from the measured ones, and within 25% four times in five, though small ones can be far off."}, "notes": ["The gradients are for atoms at rest. Vzz is the tensor's principal value of largest size. A coupling is the size of eQVzz/h, for the isotope's tabulated quadrupole moment Q (Stone, IAEA, INDC(NDS)-0833, 2021).", "Spin–orbit coupling is left out, which can move the gradients at and beside Hf. In our tests it moved some heavy elements' by next to nothing, and Bi's in Bi₂Se₃ by over half.", "The gradient at Ni is less sure than the known error says. In our repeats of gradients over 0.3 × 10²¹ V/m² that passed our other checks, our DFT code's and VASP's sizes differed by over a quarter at 17 of 48 sites of Ni and 12 of 44 of Ir, against 4% of all others."], "caution": "Some of these results are doubtful; see the notes after them.", "structure": {"cell": {"a": 4.05, "c": 7.995}, "sites": [["Ni", "4f", "1/3", "2/3", 0.5845], ["Hf", "2c", "1/3", "2/3", 0.25], ["Al", "2a", 0, 0, 0]], "relaxed_in": "r²SCAN", "starting_structure": "a calculated one from the Alexandria database"}, "values": {"sites": {"Ni": {"Vzz_1e21_V_per_m2": -3.26, "asymmetry": 0.0, "isotope": "61Ni", "quadrupole_coupling_size_MHz": 12.8, "highest_NQR_line_MHz": 6.39}, "Hf": {"Vzz_1e21_V_per_m2": -17.6, "asymmetry": 0.0, "isotope": "177Hf", "quadrupole_coupling_size_MHz": 1434, "highest_NQR_line_MHz": 307}, "Al": {"Vzz_1e21_V_per_m2": 4.01, "asymmetry": 0.0, "Vzz_axis": "along c", "isotope": "27Al", "quadrupole_coupling_size_MHz": 14.2, "highest_NQR_line_MHz": 4.26}}}, "ground_state": {"method": "r²SCAN", "program": "our DFT code", "energy_above_hull_meV_per_atom": 0, "magnetic_order": "none"}, "notes_on_the_results": {"notes": ["By Löwdin's projections, Al's p orbital along the axis of Vzz holds 0.79 electrons, and the two across it 0.94 each on average. These counts move charge from anions to cations, so they compare only between sites with like neighbours, and to about 0.03 electron. In our tests an imbalance of under 0.2 electron followed the gradient poorly.", "At Ni and Hf, a coarser mesh of k-points may change the gradient by up to a quarter, or by 0.04 × 10²¹ V/m² where it is small."]}, "run_times": {"this_property": ["Our DFT code, r²SCAN single point with electric field gradients (8 atoms, 4,400 k-points): 25 s on 16 vCPUs (AMD EPYC).", "Our DFT code, r²SCAN single point with electric field gradients (8 atoms, 2,048 k-points): 32 s on 4 vCPUs (AMD EPYC).", "Our DFT code, r²SCAN single point (8 atoms, 864 k-points): 23 s on 4 vCPUs (AMD EPYC).", "Together these used 10 vCPU-minutes."]}}